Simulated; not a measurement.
{"formula": "Sc2GeSe4", "space_group": "Fd-3m", "property": "point defect", "of": {"defect": "As on Ge's site"}, "method": {"name": "r²SCAN+rVV10 supercell at one k-point, searched from several starting structures in PBEsol, corrected for its size, and set against HSE06's band edges", "program": "VASP 6.6.1, with our DFT code for the band edges and the permittivity, and pydefect 0.10.1 for the correction"}, "notes": ["Charges from +1 to −1 were calculated, in a supercell of 56 atoms whose images lie 11.3 Å apart. There, at one mean-value k-point, away from Γ, VASP relaxed 13 defect structures with PBEsol, and then, with r²SCAN+rVV10, the best at each charge that the defect held. A relaxation stops, often at its first step in the second functional, once it is predicted to gain under 4 meV more in the first or 8 meV in the second, and that gain is counted. One that runs out of steps may have up to 50 meV left. The size correction (after Kumagai and Oba) uses a static permittivity of 21.", "Only the nearest neighbours are listed, so longer bonds may be left out."], "caution": "Some of these results are doubtful; see the notes after them.", "values": {"host_band_gap_eV": 1.25, "stable_charges": [1, -1], "further_charges_may_be_stable": true, "transition_levels": [{"charges": "+1/-1", "above_valence_band_eV": 0.29, "below_conduction_band_eV": 0.96}], "formation_energy_with_fermi_level_at_valence_band_top_eV": {"+1": 0.47, "0": 0.81, "-1": 1.05}, "formation_energy_with_fermi_level_in_mid_gap_eV": 0.43, "growth_for_these_energies": {"favours_the_defect": "most", "chemical_potentials_from_elements_at_0_K_eV": {"As": -0.13, "Ge": -0.07}, "in_equilibrium_with": ["the phases into which the crystal would decompose, in its place", "solid GeSe from Alexandria", "solid GeSe₂ from the Materials Project", "solid GeAsSe from the Materials Project"]}, "capture_of_a_carrier": {"charge_before": 1, "captures": "electron", "zero_phonon_line_eV": 0.91, "relaxation_energy_eV": 0.22, "mean_phonon_energy_meV": 18, "huang_rhys_factor": 12.4, "classical_barrier_to_nonradiative_capture_eV": 0.55, "emission_peak_if_radiative_eV": 0.69, "emission_width_at_300_K_eV": 0.25}}, "structure": {"origin_choice": 2, "cell": {"a": 11.253}, "sites": [["Sc", "16c", 0, 0, 0], ["Ge", "8b", 0.375, 0.375, 0.375], ["Se", "32e", 0.2402, 0.2402, 0.2402]], "relaxed_in": "r²SCAN+rVV10", "starting_structure": "a calculated one from the Open Quantum Materials Database"}, "ground_state": {"method": "r²SCAN+rVV10", "program": "our DFT code", "energy_above_hull_meV_per_atom": 88, "magnetic_order": "none"}, "notes_on_the_results": {"notes": ["Aligned by the mean electrostatic potential, HSE06's valence-band top lies 0.05 eV below r²SCAN+rVV10's, and its conduction-band bottom 0.38 eV above r²SCAN+rVV10's, whose gap is 0.82 eV with the supercell's settings. Unless it is said below, a deep level stays put while those edges move, so its depth changes by that edge's shift.", "The level (+1/−1) takes more than one electron at once, but there the charge 0 lies 0.05 eV higher, so near that a negative U isn't shown.", "At a charge of +1, it has 4 Se at 2.58 to 2.88 Å and 1 Ge at 2.66 Å, where Ge had 4 Se at 2.63 Å, and lies 0.4 Å off the site, and one Ge atom has moved 1.8 Å towards the defect's site. At a charge of −1, it has 3 Se at 2.55 Å and 1 Ge at 2.73 Å, where Ge had 4 Se at 2.63 Å (of which 1 Se is now 3.72 Å away), and lies 1.2 Å off the site, and one Ge atom has moved 1.0 Å towards the defect's site.", "These energies put the crystal 88 meV per atom above its competing phases of other formulas, so it is taken as level with them, which narrows the chemical potentials' range or fixes them.", "At a charge of +1 the defect can capture an electron from the conduction-band bottom, which frees 0.91 eV. The atoms then move, by 4.5 amu^½ Å in mass-weighted distance, and give 0.22 eV to phonons, so the emission peaks at 0.69 eV. Of that relaxation, 0.04 eV is the correction for the cell's size, mostly for the ions' polarisation beyond it. The motion and its forces are only those within the cell. By the forces that set off that motion, the phonons' mean energy is 18 meV, and so the Huang–Rhys factor is 12. That makes the band 0.15 eV wide at half its height in the cold, and 0.25 eV at 300 K. The two states' parabolas cross 0.55 eV up, which is the classical barrier to capture without light. Any error in HSE06's gap passes into these energies. This capture is at the level (+1/0), 0.34 eV above the valence-band top and 0.91 eV below the conduction-band bottom. That isn't among the levels above, since the state at a charge of 0 misses being stable by 0.05 eV where it comes nearest. In that state, with one unpaired electron and 51% of the atoms' spin on one Ge, one As and three Se, it has 3 Se at 2.57 Å and 1 Ge at 2.62 Å, where Ge had 4 Se at 2.63 Å (of which 1 Se is now 3.17 Å away), and lies 0.6 Å off the site, and one Ge atom has moved 1.6 Å towards the defect's site. Stiff modes rule the phonons' mean energy, so the Huang–Rhys factor is a lower bound. In our tests in GaN, this method's emission peaks were 0.15 to 0.9 eV too low.", "With the Fermi level less than 0.19 eV below the conduction-band bottom its energy is below zero, so it would form until it had pushed the Fermi level back. No growth is in equilibrium with so unstable a crystal. Its own atoms' chemical potentials are on average 0.09 eV higher than those that are used, and one element's may be many times that, which would shift the formation energies, but not the levels.", "The remaining notes are on the crystal's structure and ground state.", "Another structure of this formula, one built by analogy in space group Pnma, lies 16 meV per atom below the crystal.", "At its size, the gap in r²SCAN+rVV10 is typically 20 to 40% too narrow, by our tests, and can be under half the real one."], "on_the_method": {"known_error": "Twenty donors' levels were 0.15 eV from measured ones on average, but the seven deeper than 0.1 eV were 0.4 off and the worst 1.4; formation energies were 0.5 eV off for Schottky and Frenkel pairs, nearly all in halides, and a like calculation of neutral oxygen vacancies was 0.8 eV off."}}, "run_times": {"this_property": ["Our DFT code, r²SCAN single point, 2 runs (14 atoms): 8 s (3×3×3 k-mesh) and 10 s (5×5×5 k-mesh) on 4 vCPUs (AMD EPYC).", "Our DFT code, r²SCAN single point with band energies, 3 runs (14 atoms, 4×4×4 k-mesh): from 12 s (bands at 15 k-points) to 16 s (bands at 33 k-points) on 4 vCPUs (AMD EPYC), summing to 42 s.", "Our DFT code, HSE06 single point with band energies (14 atoms, 4×4×4 k-mesh, bands at 2 k-points): 1.9 min on 16 vCPUs (AMD EPYC).", "Our DFT code, r²SCAN single point with band energies (14 atoms, 4×4×4 k-mesh, bands at 4 k-points): 9 s on 4 vCPUs (AMD EPYC).", "Our DFT code, r²SCAN DFPT Γ-point phonons, permittivity and Born charges with their ground state (14 atoms, 4×4×4 k-mesh, 6×6×6 k-mesh for the density and further k-points of its own for the field's response): 73 s on 16 vCPUs (AMD EPYC).", "pydefect, finite-size charge corrections, 13 runs: 2 to 3 s each on 4 vCPUs, summing to 31 s.", "Its runs, timed or not, include those on the perfect crystal, and any on an element, but not those behind its hull of competing phases."]}}